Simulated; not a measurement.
{"formula": "Zr4NbC5", "space_group": "I4/mmm", "property": "surface energy and work function", "of": {"face": "(1 0 1)", "terminations": ["C, with Nb at 0.32 Å beneath it as cut", "Zr, with C at 0.33 Å, Zr at 0.66 Å, C at 0.98 Å, Zr at 1.30 Å, C at 1.63 Å and Zr at 1.96 Å beneath it as cut"]}, "method": {"name": "r²SCAN on a slab", "program": "dft", "known_error": "In our r²SCAN tests, work functions were 0.2 eV too low on average and up to 0.7 (37 faces of 16 crystals), and five elements' mean surface energies within 21% of measurement; compounds' are untested."}, "notes": ["The surface stress is rough: in our test on one face of a metal, it went from 0.8 to 1.9 N/m with the mesh and the thickness.", "The cut breaks 25.8 Zr–Zr (3.30 to 3.31 Å), 23.2 Zr–C (2.33 to 2.40 Å), 10.3 Zr–Nb (3.27 Å), 5.2 Nb–C (2.33 Å) and 2.6 Nb–Nb (3.30 Å) bonds per nm², for the two new faces together.", "The slab's two sides differ, so its energy and stress are their means, and any pair of numbers is in the order of the terminations.", "The slab is bare and stoichiometric. A learned potential (PET-OMat) chose its cut and starting positions, from which r²SCAN relaxed it, with its middle held. A reconstruction may have been missed, and no other thickness was tried."], "values": {"mean_surface_energy_J_per_m2": 3.54, "work_function_eV": [4.64, 3.4], "mean_tensile_surface_stress_averaged_over_directions_N_per_m": 0.3, "outer_atoms_move_out_from_slab_middle_A": [{"C": -0.09}, {"Zr": -0.08}]}, "structure": {"cell": {"a": 3.3, "c": 23.276}, "sites": [["Zr", "4e", 0, 0, 0.1995], ["Zr", "4e", 0, 0, 0.4015], ["Nb", "2a", 0, 0, 0], ["C", "2b", 0, 0, 0.5], ["C", "4e", 0, 0, 0.0963], ["C", "4e", 0, 0, 0.3007]], "relaxed_in": "r²SCAN", "starting_structure": "a calculated one, made by putting other elements into a structure from the Materials Project or the Crystallography Open Database and relaxing it with the learned potential PET-OMat", "slab": {"atoms": 40, "thickness_A": 13.1, "surface_cell": {"a": 3.3, "b": 11.87, "gamma": 98.0}}}, "ground_state": {"method": "r²SCAN", "program": "dft", "energy_above_hull_meV_per_atom": 17, "magnetic_order": "none"}, "notes_on_the_results": {"notes": ["Another cut of this face gives 3.39 J/m², as the mean of its two sides.", "Another cut of this face gives 3.4 J/m², as the mean of its two sides.", "Another cut of this face gives 3.44 J/m²."]}, "run_times": {"this_property": ["The learned potential PET-OMat, first guess at the structure, which DFT may not use (10 atoms): 13 s on 4 vCPUs (AMD EPYC).", "The learned potential PET-OMat, screening and relaxations of candidate slabs, 3 runs (at most 112 atoms): from 32 s (1 face) to 1.8 min (14 faces) on 16 vCPUs (AMD EPYC), summing to 3.3 min.", "r²SCAN relaxation in a fixed cell (50 atoms, 32 k-points, cell with vacuum, 5 steps): 36 s on 16 vCPUs (AMD EPYC).", "r²SCAN relaxation in a fixed cell (10 atoms, 121 k-points, cell with vacuum, 5 steps): 6 s on 4 vCPUs (AMD EPYC 9R45).", "r²SCAN single point, 2 runs: 30 s (10 atoms, 1,680 k-points) and 34 s (50 atoms, 60 k-points, cell with vacuum) on 16 vCPUs (AMD EPYC).", "r²SCAN single point, 2 runs (10 atoms): 16 s (289 k-points, cell with vacuum) and 60 s (1,734 k-points) on 4 vCPUs (Intel Xeon).", "r²SCAN relaxation in a fixed cell, 4 runs (cell with vacuum): from 2.5 min (40 atoms, 44 k-points, 5 steps) to 6.4 min (80 atoms, 24 k-points, 6 steps) on 16 vCPUs, summing to 15 min.", "r²SCAN single point, 6 runs: from 33 s (10 atoms, 1,700 k-points) to 8.5 min (80 atoms, 45 k-points, cell with vacuum) on 16 vCPUs, summing to 20 min.", "Together these used 11 vCPU-hours.", "These runs were for 6 cuts of its faces together."]}}